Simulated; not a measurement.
{"formula": "Ce3NbO7", "space_group": "Cmcm", "property": "orbital make-up of the electronic states", "method": {"name": "r²SCAN+U (U = 1 eV on Ce), with Löwdin's projections of the states", "program": "dft", "known_error": "We haven't tested it with a U on an f shell, and without a U another choice of orbitals often changes a share by 10 to 60% of itself, and typically moves a centre by 0.1 eV, or by 0.3 for an early metal's d and 0.7 for a metal's p."}, "notes": ["The DFT code projects the states on free atoms' orbitals, made orthogonal by Löwdin's method, and our own script averages over energy, so counts and shares are approximate.", "A shell's centre is the mean energy of the middle 80% of its filled states, over all its element's atoms, and its marks are the means around their 10% and 90% points. Its count includes its share of the bonds, so a formally empty shell has one too.", "What a shell has below the lowest energy that is counted, as in the 2s bands of N, O and F, is left out, so its count can be short.", "Energies are from the valence-band top, and states are counted down to −12 eV. A shell may have gaps between its marks, so its centre is a mean and needn't be a level. Weight in a distant band can pull a mark far out, and the centre too.", "The U lowers the filled states of the shell that it acts on and raises the empty ones, so these figures depend on its size.", "The shares of the highest filled and the lowest empty state are means over any states that are degenerate with them. Those within 0.3 eV can differ, since a flatter band nearby can outweigh that state.", "The rest of the states lies in shells that aren't named, such as most elements' outer s, or in no orbital, as between the atoms. Most metals' empty p shells aren't projected on, so their neighbours' counts and shares take in part of that weight.", "The d shell of Ce is wide enough to take in part of the neighbours' states, so its weight in the filled states can be too high.", "These states are calculated without spin–orbit coupling, which would split Ce 4f.", "The remaining notes are on the crystal's structure and ground state.", "In our tests on UO₂, CeO₂ and CeF₃, the gap in r²SCAN+U was about 1 to 3 eV too narrow (against the measured gaps in Chen and Kaltsoyannis, J. Phys. Chem. C 126, 11426, 2022; Lukens et al., Chemical Science, 2023; and Itoh et al., Journal of Luminescence, 2009).", "r²SCAN+U can choose the wrong magnetic order, or give one to a crystal that really has none."], "caution": "The crystal's structure or ground state is in some doubt; see the notes after the results.", "values": {"filled_shells": {"Ce 5d": {"electrons_per_atom": 1.1, "centre_eV": -5.09, "lower_mark_eV": -6.4, "upper_mark_eV": -3.8}, "Ce 4f": {"electrons_per_atom": 1.2, "centre_eV": -0.57, "lower_mark_eV": -3.9, "upper_mark_eV": 0.0}, "Nb 4d": {"electrons_per_atom": 2.5, "centre_eV": -6.33, "lower_mark_eV": -7.3, "upper_mark_eV": -4.9}, "O 2p": {"electrons_per_atom": 4.8, "centre_eV": -4.64, "lower_mark_eV": -6.4, "upper_mark_eV": -3.4}}, "shares_within_0.3_eV_of_the_valence_band_top_percent": {"Ce 4f": 98, "O 2p": 1, "Nb 4d": 1, "Ce 5d": 1}, "shares_within_0.3_eV_of_the_conduction_band_bottom_percent": {"Nb 4d": 74, "O 2p": 15, "Ce 4f": 5, "Ce 5d": 4, "the rest": 2}, "shares_of_the_highest_filled_state_percent": {"Ce 4f": 99, "O 2p": 1}, "shares_of_the_lowest_empty_state_percent": {"Nb 4d": 78, "O 2p": 11, "Ce 5d": 5, "Ce 4f": 4, "the rest": 2}}, "structure": {"cell": {"a": 7.67, "b": 10.953, "c": 7.756}, "sites": [["Ce", "4a", 0, 0, 0], ["Ce", "8g", 0.2347, 0.266, 0.25], ["Nb", "4b", 0, 0.5, 0], ["O", "4c", 0, 0.1348, 0.25], ["O", "4c", 0, 0.4469, 0.25], ["O", "4c", 0, 0.8719, 0.25], ["O", "16h", 0.1904, 0.3781, 0.5281]], "relaxed_in": "r²SCAN+U (U = 1 eV on Ce)", "starting_structure": "a calculated one from the Alexandria database"}, "ground_state": {"method": "r²SCAN+U", "program": "dft", "energy_above_hull_meV_per_atom": 0, "magnetic_order": "antiferromagnetic", "kind_of_order_is_decided_in_this_method": false}, "notes_on_the_results": {"notes": ["The remaining notes are on the crystal's structure and ground state.", "The magnetic order is undecided, since the lowest states are too close to rank with confidence.", "The electrons with a U may settle in several states, and this is the lowest that a search found in this cell."]}, "run_times": {"this_property": ["r²SCAN+U single point with density of states (22 atoms, 100 k-points, 567-point k-mesh for the density of states, spin-polarised): 9.9 min on 16 vCPUs (Intel Xeon)."]}}